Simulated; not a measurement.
{"property": "migration barrier, by several methods", "host": "GeO2", "host_structure": "α-quartz", "defect": "interstitial S", "charge": 0, "unpaired_electrons": 0, "definition": "The highest point of the lowest path that was found on which the guest can travel without end in at least one direction, counted from the defect's lowest form (a form is a relaxed local minimum), at a fixed charge and spin. As for diffusion in equilibrium, the path needn't pass through that form, though a guest that starts there has to get out of it first. The guest may take a host atom's site while that atom stays beside it (within 3.3 Å for the lowest form, unless the path has a lower one, and about 4.7 Å on the way, or 0.3 Å more in the larger cell). It leaves out the energy to form the defect, and any trapping at others. That path is r²SCAN's, for travel along [0 0 1]. A rough first look in r²SCAN tried the charges +2, 0 and −2. This one was taken as the lowest of those over part of the gap. It needn't be the stable one at a given Fermi level.", "in_every_method": "The structures are r²SCAN's, in fixed supercells on the host's r²SCAN lattice, and the other methods' values are at those. A method shares the doubts of those that it builds on. There is no zero-point, thermal or spin–orbit term, and the two functionals have no added dispersion term. The values are for supercells with no spin polarisation, and a state with opposite moments on two parts of the defect can be lower.", "check_against_measurements": "The only measured barriers of interstitials in oxides were of H, Li and He in TiO₂, SnO₂ and In₂O₃. The methods agreed far better with each other than with those. The search can miss a lower form or path, which no later method would mend, and a measured barrier can include trapping or be along a harder direction.", "methods": [{"method": "r²SCAN", "program": "dft", "how": "Plane-wave PAW DFT, on the host's r²SCAN lattice, with the supercell fixed and all atoms free. Forms were relaxed from many starts and joined by climbing-image elastic bands, in r²SCAN at 420 eV, in 72 sites with one mean-value k-point. The search then went on from its low forms and hops in 243 sites with the Γ point. In all it took 153 relaxations and 107 bands in r²SCAN. r²SCAN's barrier is from single points on the deciding structures, at 520 eV with one mean-value k-point. Those runs were made earlier, and aren't among the times below.", "known_error": "It missed 5 measured barriers in oxides by 0.42 eV on average (at worst 1.16 too low).", "barrier_eV": 1.01}, {"method": "HSE06", "program": "dft", "how": "r²SCAN's value, plus the change from r²SCAN to HSE06 in self-consistent single points, in 72 sites at 520 eV with one mean-value k-point.", "known_error": "It missed 5 measured barriers in oxides by 0.44 eV on average (at worst 1.17 too low).", "barrier_eV": 1.08}, {"method": "RPA+ on r²SCAN's orbitals", "program": "dft", "how": "r²SCAN's value, plus the change from r²SCAN to exact exchange with random-phase correlation and a local short-range correction, evaluated once on r²SCAN's orbitals. That is for the whole cell of 72 sites at 500 eV, without the cores' correlation, at the one k-point (½, ½, 0).", "known_error": "It missed 5 measured barriers in oxides by 0.47 eV on average (at worst 1.16 too low). Another k-point moved its change by up to 0.24 eV in a test with a small gap, and by 0.03 or less in four others.", "barrier_eV": 0.99, "each_run_with_its_scf": ["14.7 minutes on 32 vCPUs, with 20 GiB", "13.8 minutes on 32 vCPUs, with 20 GiB"]}, {"method": "RPA+ on HSE06's orbitals", "program": "dft", "how": "HSE06's value, plus the change from HSE06 to exact exchange with random-phase correlation and a local short-range correction, evaluated once on HSE06's orbitals. That is for the whole cell of 72 sites at 500 eV, without the cores' correlation, at the one k-point (½, ½, 0).", "known_error": "It missed 5 measured barriers in oxides by 0.47 eV on average (at worst 1.16 too low). Other k-points moved its change by up to 0.05 eV in five hops in Si and Ge.", "barrier_eV": 1.0, "each_run_with_its_scf": ["16.6 minutes on 32 vCPUs, with 24 GiB", "16.5 minutes on 32 vCPUs, with 24 GiB"]}, {"method": "CCSD(T) embedded in RPA+", "program": "dft", "how": "The value in RPA+ on HSE06's orbitals, plus the change when coupled cluster with singles, doubles and perturbative triples replaces it for 76 electrons on and around 1 S, 5 O and 3 Ge, in the same cell and at the same k-point. It keeps about 8 to 11 virtual natural orbitals for each occupied one, with an MP2 correction for more. The rest of the crystal stays in RPA+.", "known_error": "It missed 5 measured barriers in oxides by 0.46 eV on average (at worst 1.13 too low). A larger region or more virtual orbitals moved it by up to 0.03 eV in five simple closed-shell hops.", "barrier_eV": 1.05, "each_run_with_its_scf_and_rpa": ["64.8 minutes on 32 vCPUs, with 37 GiB", "64.1 minutes on 32 vCPUs, with 37 GiB"]}], "warnings_in_those_runs": {"correlation_precision": "With these settings, the correlated method runs partly below double precision."}, "structures": {"about": "r²SCAN's places in the smaller cell, in Å, of the atoms near the change, at the minimum and then at the saddle, where like atoms are paired by nearness. The saddle needn't lie beside the minimum, so the arrows needn't show a single hop, and an atom's periodic image may be nearer to the guest than the place that is shown. A star marks CCSD(T)'s region.", "unit_cell_ang": [[4.986, 0.0, 0.0], [-2.493, 4.318, 0.0], [0.0, 0.0, 5.677]], "supercell_ang": [[9.973, 0.0, 0.0], [-4.986, 8.637, 0.0], [0.0, 0.0, 11.354]], "atoms": ["S* 0.00 0.00 0.00 → 0.12 0.83 -0.47", "O* 3.02 -1.97 -1.17 → 2.52 -1.71 -0.88", "O* 0.90 -1.39 -0.07 → 0.02 -1.14 0.13", "Ge* 1.37 -1.87 -1.73 → 0.90 -1.46 -1.45", "O* 0.47 -3.30 -2.10 → 0.23 -3.02 -1.89", "O* 0.90 -0.66 -2.89 → 0.88 -0.65 -3.01", "Ge* 3.36 -1.18 0.41 → 3.38 -1.12 0.53", "Ge* -1.85 -0.95 0.58 → -1.73 -1.21 0.53", "O* -0.08 2.72 -0.85 → 0.02 2.81 -1.06", "O 5.05 -0.95 0.05 → 5.03 -0.90 -0.01", "Ge 0.86 3.30 0.50 → 0.89 3.12 0.52", "O 3.19 -2.23 -3.83 → 3.21 -2.12 -3.85", "O -2.48 -1.79 -0.82 → -2.48 -1.76 -0.94", "O 2.80 0.40 0.93 → 2.84 0.44 1.10", "O 0.04 -3.85 0.93 → 0.22 -3.92 1.02", "O 5.42 -3.12 -2.04 → 5.21 -3.05 -1.96", "O -1.86 -2.04 1.96 → -1.89 -2.29 1.88", "O 3.12 -2.21 1.82 → 3.22 -2.23 1.86", "Ge 5.85 -1.57 -1.39 → 5.83 -1.52 -1.43", "O 0.73 -0.41 2.90 → 0.71 -0.45 2.86", "Ge 4.28 -3.50 -3.31 → 4.21 -3.43 -3.34", "O -2.69 0.53 0.99 → -2.33 0.33 1.05", "O -2.30 1.32 -1.88 → -2.34 1.34 -1.98", "Ge -1.73 2.88 -1.36 → -1.73 2.88 -1.47", "Ge 1.77 0.85 2.29 → 1.79 0.86 2.43", "O 0.82 2.27 1.91 → 0.87 2.31 2.08", "Ge 1.77 0.80 -3.34 → 1.79 0.81 -3.37", "Ge -0.72 -3.55 -3.37 → -0.74 -3.42 -3.29", "O 2.67 1.23 -1.91 → 2.85 1.23 -2.04", "O 3.17 -4.72 -2.76 → 3.10 -4.67 -2.82"]}, "run_times": ["r²SCAN single point, in the DFT code, 2 runs (73 atoms): 8 s each on 16 vCPUs (AMD EPYC).", "HSE06 single point, in the DFT code, 2 runs (73 atoms): 38 to 52 s each on 16 vCPUs (AMD EPYC).", "RPA+ single point on r²SCAN's orbitals, in the DFT code, 2 runs (73 atoms): 826 to 883 s each on 32 vCPUs (AMD EPYC).", "RPA+ single point on HSE06's orbitals, in the DFT code, 2 runs (73 atoms): 993 to 1,000 s each on 32 vCPUs (AMD EPYC).", "CCSD(T) within RPA+ single point on HSE06's orbitals, in the DFT code, 2 runs (73 atoms): 3,847 to 3,891 s each on 32 vCPUs (AMD EPYC)."]}